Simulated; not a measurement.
{"formula": "Mn2PdS4", "space_group": "Fd-3m", "property": "magnetic moments under pressure", "method": {"name": "r²SCAN, from cells of slightly less and more volume with the shape and atoms relaxed, at 0 K", "program": "dft", "known_error": "In our tests of r²SCAN on three strongly magnetic metals, the net moment's fall with pressure was within 12% of the measured one in two of them, but three times too small in YFe₂, and in 29 crystals whose d ln m/d ln V was 1 or more, another meta-GGA found no magnetic order in half, and typically differed by a factor of two in the rest."}, "notes": ["The remaining notes are on the crystal's structure and ground state.", "Without a U, r²SCAN can turn an insulating sulfide or selenide with moments into a metal, as r²SCAN did GaV₄S₈ in our tests, though most such metals had no gap in HSE06 either.", "r²SCAN can give a metal moments that are too large, or that the real one lacks, and can choose the wrong order."], "structure": {"origin_choice": 2, "cell": {"a": 9.98}, "sites": [["Mn", "16c", 0, 0, 0], ["Pd", "8b", 0.375, 0.375, 0.375], ["S", "32e", 0.2397, 0.2397, 0.2397]], "relaxed_in": "r²SCAN", "starting_structure": "a calculated one, made by putting other elements into a structure from the Materials Project or the Crystallography Open Database and relaxing it with the learned potential PET-OMat"}, "values": {"log_moment_slope_with_log_volume": 1.34, "hydrostatic_bulk_modulus_GPa": 82.1}, "ground_state": {"method": "r²SCAN", "program": "dft", "energy_above_hull_meV_per_atom": 48, "magnetic_order": "ferrimagnetic"}, "notes_on_the_results": {"notes": ["With 2% less and more volume (steps of 0.02 in ln V), and the shape and atoms relaxed, in the same magnetic order, the pressure changes by +1.70 and −1.58 GPa, which is a bulk modulus of 82.1 GPa.", "The integral of the spin density's size, which is 1.23 μB per atom, changes by −2.72% when squeezed and by +2.63% when stretched, so d ln m/d ln V is 1.34. The net moment changes by −0.016 and +0.004 μB per formula unit."]}, "run_times": {"this_property": ["r²SCAN relaxation in a fixed cell, 3 runs (14 atoms, 7×7×7 k-mesh, spin-polarised, 2 steps): 10 to 14 s each on 16 vCPUs (AMD EPYC), summing to 37 s."]}}